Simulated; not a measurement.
{"defect": "a vacancy of O", "passivant": "N", "place": "0.1 Å into the In₀.₅Ga₀.₅As from interface 1, the upper cation-terminated (001) face of In₀.₅Ga₀.₅As under Al₂O₃", "stack": "Al₂O₃ on cation-terminated In₀.₅Ga₀.₅As(001)", "series": ["the passivants of one O vacancy (at O106, a vacancy of O) in a stack of Al₂O₃ on cation-terminated In₀.₅Ga₀.₅As(001), by the passivant"], "model": "The clean cell has 262 atoms and is 11.8 × 11.7 Å in the plane. It repeats 19 Å of In₀.₅Ga₀.₅As and 13 Å of amorphous Al₂O₃, with no vacuum. The cell is a periodic stack of 19 Å of In₀.₅Ga₀.₅As(001), at its own r²SCAN lattice in the plane, and 13 Å of amorphous Al₂O₃, of about 3.2 g/cm³. The alloy is ordered, with In and Ga in alternate planes that are normal to the interface. The channel's two faces have 19 In–O, 14 Ga–O and 2 Ga–H bonds. The film has just enough oxygen to close every shell. The learned potentials NEP89 and PET-MAD melted the film and cooled it over about 140 ps, with restraints that kept the faces' chosen bonds, the layers and a small dipole, and kept it from crystallising. It was chosen from several such quenches for a clean gap and a weak field in the channel, in r²SCAN. r²SCAN made and undid 12 defects in it, to let it settle, and relaxed its atoms and its period. A real interface has many local structures, and this is only one model. The disorder of so small a cell leaves a built-in field of about 0.5 V/nm in the film, in HSE06, which shifts its levels with depth.", "method": "Plane-wave PAW DFT in our DFT code, with waves that fade out about a cutoff of 510 eV and end at 561, the one k-point (¼, ¼, ¼) and 0.01 eV of Gaussian smearing. The meta-GGA r²SCAN and the screened hybrid HSE06 each relaxed all the atoms, at a fixed lattice. The learned potential PET-MAD, which knows no charge, relaxed 52 starts of the bare defect and 50 with the passivant, and proposed their forms. Rough neutral single points, and then the relaxed states' orbitals, suggested which charges could be stable with the Fermi level between about -1.6 and 2.5 eV on HSE06's scale below. No charge past ±4 was tried, nor past ±2 in a cell that differs from the clean one only by an O atom or an added H. r²SCAN relaxed the likeliest forms, and any that were built by rule, with the charge +2, +1, 0, −1 or −2 when bare and +1, 0 or −1 with the passivant. In each charge that the bare defect or the passivated one held, it also relaxed any new form among the lowest two that another learned potential found from those forms and 32 or more distortions. For the bare and the passivated defect that search had two rounds, whose starts and forms are counted together, repeats included. The second had more and other distortions, and handed up to twice as many forms to r²SCAN. HSE06 relaxed the lowest of them, and further starts. Each charge's lowest state was then solved again with a free spin and a search for lower electronic states. A charge counts only if it stays at the defect, and its periodic images are removed by this study's own solution of Komsa and Pasquarello's model for layered dielectrics. The single points are only of the charges that HSE06 holds. So small a cell can't show a shallow level. A layer's band edges are calculated apart, in the same functional on a k-mesh, and lined up by the potential at its inner atoms. They are the bulk material's, and lack a thin layer's confinement, though a monolayer's are those of the lone sheet. A crystal's have r²SCAN's shift from spin–orbit coupling, which nothing else has, and a glass's lie in the tails of its bands. No energy has vibrations or temperature.", "known_errors": "Against 10 measured activation energies of H₂'s reaction with dangling bonds and of the H's loss, with zero-point terms, HSE06 was 0.35 eV off on average (16% of their size). That missed our marks, but beat predicting no change between like cases. The others' mean misses were: HISS 0.36 eV (17%), r²SCAN 0.39 eV (18%). At the Si and Ge of a channel, its barriers counted from H₂ in the gas were on average 0.33 eV too low (21%), and its energies to free an H atom 0.48 eV too high (18%). Some of the measured barriers count from H₂ dissolved in the oxide, which could move that first error by 0.1 eV (6%) either way. Those are all in Si, SiGe, SiC or SiO₂, and no other material's, passivant's or step's energy was checked. r²SCAN's anharmonic X–H stretches were on average 2.6% from 12 measured ones, some of them on free surfaces. That failed our check, as it did no better between like cases than predicting no change. Against 10 measured levels of dangling bonds at Si and SiC under SiO₂, HSE06 was 0.58 eV off on average (28% of the gap). That failed our check, as it did no better between like cases than predicting no change. On Si its +1/0 levels were on average 0.31 eV too low (28%), and its 0/−1 levels 0.13 eV too high (12%). On SiC those of a C adatom over a second-layer C, which may not be the measured centre, were 2.01 eV too high (62%). Against 46 measured levels of main-group defects in bulk crystals, placed in the middle of such stacks' channels, HSE06 gave a value for 43, and was 0.13 eV off on average (7% of the gap). That missed our marks, but beat predicting no change between like cases. Against 24 measured levels of transition metals placed likewise, HSE06 was 0.18 eV off on average (13% of the gap). That passed our check. Against 9 measured levels in insulators, which are less surely assigned, HSE06 gave a value for 7, and was 0.54 eV off on average (8% of the insulator's calculated gap), mostly too low. That missed our marks, but beat predicting no change between like cases. Against 36 measured valence offsets at insulators, HSE06 was 0.73 eV off on average (36% of their size), mostly too low. That missed our marks, but beat predicting no change between like cases. HSE06's isotropic hyperfine couplings were a median of 22% from 9 measured ones. That missed our marks, but beat predicting no change between like cases. This stack's HSE06 barrier for holes from In₀.₅Ga₀.₅As into amorphous Al₂O₃, as a mean over its interfaces, is 0.50 eV (19%) under one laboratory's measurement. This stack's HSE06 barrier for electrons from the valence edge of In₀.₅Ga₀.₅As into amorphous Al₂O₃, as a mean over its interfaces, is 0.08 eV (2%) under the median of 2 laboratories' measurements. A 4×4 k-mesh moved r²SCAN's formation energies of seven defects by up to 0.03 eV (about 1%) in a stack on Si that is 12 Å wide, and a Si vacancy's by 0.18 eV (about 5%) in one of 11 Å. The search for forms had one round unless the method says two, and it can miss a lower one, above all in a glass. After one round, a harder search put some charge over 0.1 eV lower in r²SCAN in 18 of 70 random defects, by 0.55 eV on average (19% of those formation energies) and up to 1.3. After two, a third round did so in 8 of 50 others, by 0.47 eV on average (23% of those formation energies) and up to 1.0. A state with fewer than two unpaired electrons had our DFT code's light search for lower electronic states, and its standard one lowered none of 180 such states. In 139 defects, VASP's r²SCAN levels on the same structures differed by 0.02 eV on average (0.8% of the first layer's HSE06 gap). In 73 cases drawn at random, a wider search from another seed found a passivated form over 0.1 eV lower in r²SCAN for 21, by up to 3.44 eV (74% of its binding energy). In 69 cases, VASP's r²SCAN binding energy on the same structures differed by 0.03 eV on average (0.5%).", "notes": ["At a level outside the gap of In₀.₅Ga₀.₅As, one of the two charges would in time give its carrier to those bands. It stays at the defect here, since this thin cell's gap is wider or its own atoms hold it.", "With the passivant: In HSE06 these atoms have left their sites in the clean stack, by up to 1.6 Å: in charge +1, N263; in charge 0 and −1, O116. The energies and levels of such a charge include that rearrangement."], "conventions": "Edges, levels and orbitals count from each functional's own valence edge of In₀.₅Ga₀.₅As, where that layer comes nearest to the bare defect. A built-in field makes that edge vary with depth, which moves any energy that changes the charge. A binding energy is what it takes to remove the passivant, and a reaction energy is negative where passivation gives energy off. An energy at an edge or at mid-gap has the Fermi level there in In₀.₅Ga₀.₅As, and each defect in its lowest held charge. Atoms keep their numbers in the clean stack, added ones follow those, and z runs across the layers. Each near atom is at its periodic image nearest the defect, so a bond may cross the cell's edge. An IAO charge is an atom's charge in our DFT code's intrinsic atomic orbitals.", "band_edges_eV": {"HSE06": {"In₀.₅Ga₀.₅As": {"valence": 0.0, "conduction": 0.52}, "amorphous Al₂O₃": {"valence": -2.36, "conduction": 3.08}}, "HISS": {"In₀.₅Ga₀.₅As": {"valence": 0.0, "conduction": 0.84}, "amorphous Al₂O₃": {"valence": -2.87, "conduction": 3.64}}, "TASK": {"In₀.₅Ga₀.₅As": {"valence": 0.0, "conduction": 0.83}, "amorphous Al₂O₃": {"valence": -1.89, "conduction": 4.22}}, "r²SCAN": {"In₀.₅Ga₀.₅As": {"valence": 0.0, "conduction": 0.19}, "amorphous Al₂O₃": {"valence": -1.74, "conduction": 2.63}}, "G₀W₀ from HSE06, in the bulk crystal, on HSE06's scale, with no like correction to the defect's levels": {"known_error": "G₀W₀'s edges aren't shown to be better than the hybrids'. It has no vertex terms or vibrations, its gap of Si is 1.41 eV, or 26% over the 1.12 measured at room temperature, and a start from r²SCAN made seven crystals' gaps 6 to 15% narrower.", "In₀.₅Ga₀.₅As": {"valence": -0.53, "conduction": 0.14}}}, "binding_energy_eV": {"against a free N atom": {"with both in charge +1": {"HSE06": 4.58, "HISS": 4.48}, "with both in charge 0": {"HSE06": 3.66, "HISS": 3.58, "r²SCAN": 3.83}, "with both in charge −1": {"HSE06": 6.23, "HISS": 6.39, "r²SCAN": 6.3}, "at the valence edge": {"HSE06": 4.25, "HISS": 4.21, "r²SCAN": 4.11}, "at mid-gap": {"HSE06": 3.99, "HISS": 3.79, "r²SCAN": 4.02}, "at the conduction edge": {"HSE06": 3.92, "HISS": 4.03, "r²SCAN": 3.92}}}, "reaction_energy_at_mid-gap_eV": {"exchanging atoms with N₂ molecules": {"HSE06": 0.91, "HISS": 0.9, "r²SCAN": 0.77}, "from NH₃, giving off 3/2 H₂": {"HSE06": 2.03, "HISS": 2.13, "r²SCAN": 1.76}}, "effect on the gap of In₀.₅Ga₀.₅As": {"bare, it is neutral across the gap; with the passivant, it has a deep level in the gap": ["HSE06", "HISS", "TASK"], "bare, it is neutral across the gap; with the passivant, it has the charge +1 across the gap, as a fixed charge or an ionised donor": ["r²SCAN"]}, "lowest_held_charges_as_the_Fermi_level_rises_through_that_gap": {"bare": {"HSE06": ["0"], "HISS": ["0"], "TASK": ["0"], "r²SCAN": ["0"]}, "passivated": {"HSE06": ["+1", "−1"], "HISS": ["+1", "−1"], "TASK": ["+1", "−1"], "r²SCAN": ["+1"]}}, "charge_transition_levels_eV": {"bare": {"+2/+1, which are never the lowest together in HSE06": {"HSE06": -0.18, "HISS": 0.02, "TASK": -0.48}, "+2/0": {"HSE06": -0.26, "HISS": -0.13, "TASK": -0.5, "r²SCAN": -0.49}, "+1/0, which are never the lowest together in HSE06": {"HSE06": -0.33, "HISS": -0.27, "TASK": -0.53}, "0/−1, which are never the lowest together in HSE06": {"HSE06": 2.84, "HISS": 3.2, "TASK": 3.03, "r²SCAN": 2.59}, "0/−2": {"HSE06": 2.01, "HISS": 2.33, "TASK": 2.06, "r²SCAN": 1.76}, "−1/−2, which are never the lowest together in HSE06": {"HSE06": 1.18, "HISS": 1.46, "TASK": 1.09, "r²SCAN": 0.94}}, "passivated": {"+1/−1": {"HSE06": 0.43, "HISS": 0.51, "TASK": 0.38, "r²SCAN": 0.2}, "0/−1, which are never the lowest together in HSE06": {"HSE06": 0.26, "HISS": 0.39, "TASK": 0.04}}}, "agreement_of_the_functionals": {"spread_of_the_binding_energy_at_mid-gap": "0.23 eV, or 6% of HSE06's binding energy", "all_give_the_reaction_with_the_elements_one_sign": true}, "bare_at_mid-gap_in_HSE06": [{"charge": "0", "net_spin_moment_mu_B": 0, "atoms": [{"atom": "Al177", "bonds_angstrom": {"O235": 1.756, "O149": 1.792, "O173": 1.823, "O116": 1.865}, "bond_angles_degrees": [104.0, 107.6, 108.5, 111.3, 112.4, 112.9], "iao_charge": 1.32, "iao_charge_in_the_clean_stack": 1.35}, {"atom": "Ga104", "bonds_angstrom": {"O116": 1.964, "As95": 2.439, "As96": 2.629, "In103": 2.658}, "bond_angles_degrees": [90.0, 92.0, 111.1, 118.0, 119.3, 127.9], "iao_charge": 0.27, "iao_charge_in_the_clean_stack": 0.61}, {"atom": "In103", "bonds_angstrom": {"O115": 2.137, "Ga104": 2.658, "As93": 2.69, "As92": 2.722}, "bond_angles_degrees": [100.7, 101.2, 107.2, 109.8, 114.8, 121.4], "iao_charge": 0.43, "iao_charge_in_the_clean_stack": 0.8}, {"atom": "In99", "bonds_angstrom": {"O105": 2.091, "O111": 2.201, "As89": 2.592, "As96": 2.745}, "bond_angles_degrees": [87.2, 95.4, 104.3, 110.6, 112.8, 142.1], "iao_charge": 0.84, "iao_charge_in_the_clean_stack": 0.95}, {"atom": "O184", "bonds_angstrom": {"Al202": 1.703, "Al207": 1.795, "Al143": 2.068}, "bond_angles_degrees": [87.8, 124.8, 133.3], "iao_charge": -0.91, "iao_charge_in_the_clean_stack": -0.9}, {"atom": "Al130", "bonds_angstrom": {"O139": 1.743, "O176": 1.768, "O229": 1.789, "O182": 1.877}, "bond_angles_degrees": [95.2, 100.2, 101.7, 108.5, 125.0, 129.0], "iao_charge": 1.39, "iao_charge_in_the_clean_stack": 1.35}, {"atom": "O167", "bonds_angstrom": {"Al241": 1.783, "Al138": 1.888, "In101": 2.315}, "bond_angles_degrees": [99.6, 111.8, 133.8], "iao_charge": -0.87, "iao_charge_in_the_clean_stack": -0.89}, {"atom": "O149", "bonds_angstrom": {"Al177": 1.792, "Al138": 1.839, "Al233": 1.967}, "bond_angles_degrees": [114.4, 116.5, 124.6], "iao_charge": -0.89, "iao_charge_in_the_clean_stack": -0.9}], "distances_across_the_defect_angstrom": {"Ga104–In103": 2.66, "Al177–Ga104": 3.23, "Al177–In103": 4.09}, "new_bonds_angstrom": {"In101–O167": 2.32, "In103–Ga104": 2.66, "Al143–O184": 2.07, "O149–Al177": 1.79, "O209–Al233": 2.03}, "broken_bonds_angstrom": {"In99–O184": 2.82, "Al130–O167": 2.78, "O149–Al241": 3.04, "O167–Al210": 2.34, "O176–Al252": 3.02}, "largest_move_of_a_host_atom_angstrom": {"within 5 Å": 1.08, "beyond": 0.94}, "included_correction_for_periodic_images_eV": -0.08}], "passivated_in_HSE06": [{"charge": "+1", "net_spin_moment_mu_B": 0, "atoms": [{"atom": "N263", "bonds_angstrom": {"Ga104": 1.831, "As96": 1.87, "In103": 2.162}, "bond_angles_degrees": [112.4, 116.3, 118.6], "iao_charge": -0.88}, {"atom": "As96", "bonds_angstrom": {"N263": 1.87, "Ga88": 2.499, "In99": 2.752, "In83": 2.788}, "bond_angles_degrees": [96.6, 100.8, 101.4, 116.6, 120.6, 121.1], "iao_charge": 0.32, "iao_charge_in_the_clean_stack": -0.18}, {"atom": "Ga104", "bonds_angstrom": {"N263": 1.831, "O116": 1.871, "As95": 2.328}, "bond_angles_degrees": [103.8, 117.3, 135.2], "iao_charge": 0.74, "iao_charge_in_the_clean_stack": 0.61}, {"atom": "In99", "bonds_angstrom": {"O105": 2.101, "O111": 2.147, "As89": 2.587, "As96": 2.752}, "bond_angles_degrees": [92.9, 98.4, 105.1, 108.6, 111.5, 137.4], "iao_charge": 0.83, "iao_charge_in_the_clean_stack": 0.95}, {"atom": "O184", "bonds_angstrom": {"Al202": 1.71, "Al207": 1.801, "Al143": 2.011}, "bond_angles_degrees": [88.3, 124.0, 133.5], "iao_charge": -0.9, "iao_charge_in_the_clean_stack": -0.9}, {"atom": "Al130", "bonds_angstrom": {"O139": 1.745, "O176": 1.772, "O229": 1.787, "O182": 1.877}, "bond_angles_degrees": [95.5, 99.6, 102.1, 108.4, 125.8, 128.3], "iao_charge": 1.39, "iao_charge_in_the_clean_stack": 1.35}, {"atom": "O167", "bonds_angstrom": {"Al241": 1.787, "Al138": 1.898, "In101": 2.284}, "bond_angles_degrees": [99.2, 111.2, 134.6], "iao_charge": -0.87, "iao_charge_in_the_clean_stack": -0.89}, {"atom": "O149", "bonds_angstrom": {"Al177": 1.772, "Al138": 1.839, "Al233": 1.97}, "bond_angles_degrees": [115.1, 116.4, 124.4], "iao_charge": -0.89, "iao_charge_in_the_clean_stack": -0.9}], "new_bonds_angstrom": {"As96–N263": 1.87, "In101–O167": 2.28, "In103–N263": 2.16, "Ga104–N263": 1.83, "Al143–O184": 2.01, "O149–Al177": 1.77, "O209–Al233": 2.06}, "broken_bonds_angstrom": {"As96–Ga104": 3.14, "In99–O184": 2.82, "Al130–O167": 2.76, "O149–Al241": 3.0, "O167–Al210": 2.31, "O176–Al252": 3.01}, "largest_move_of_a_host_atom_angstrom": {"within 5 Å": 1.21, "beyond": 0.83}, "included_correction_for_periodic_images_eV": -0.02, "near_atoms_angstrom": {"N263": [1.06, -0.69, -0.71], "Ga104": [0.75, 1.12, -0.7], "In103": [-0.77, -1.84], "O116": [0.79, 1.98, 0.96], "Al177": [1.67, 2.19], "O173": [-0.48, -0.02, 2.86], "O115": [-1.42, -2.36, 1.25], "O235": [-2.11, 1.98, 1.36], "As96": [2.49, -1.27, -1.76], "As95": [-0.4, 2.61, -2.07], "Al170": [-1.4, -1.57, 2.87], "As92": [-3.07, -0.84, -1.87], "Al246": [2.45, 2.35, 1.74], "O209": [1.88, 1.33, 3.13], "In87": [-1.69, 0.72, -3.46], "Al174": [0.8, 0.18, 4.18], "In101": [-1.64, 3.99, 0.07], "Al207": [3.27, 0.07, 2.96], "O149": [-0.42, 2.76, 3.57], "Ga88": [1.31, -2.52, -3.57], "O229": [-0.66, -2.85, 3.89], "O184": [4.23, -1.19, 2.11], "In83": [3.99, 0.54, -3.26], "In99": [4.61, -2.4, -0.41], "O167": [-1.15, 4.76, 2.17], "Al233": [1.38, 2.91, 4.35], "Al143": [5.3, 1.26], "Al241": [5.07, 1.96], "O105": [5.62, -0.56, -0.24], "O176": [-2.27, -4.6, 2.57], "Al130": [-4.58, 3.46], "Al138": [-1.55, 4.17, 3.93], "O182": [0.97, -5.12, 2.86], "Al202": [4.64, -2.7, 2.79], "O111": [4.91, -3.62, 1.33], "As89": [-5.83, -3.78, -2.09], "O139": [-0.94, 5.84, 4.58]}}, {"charge": "0", "net_spin_moment_mu_B": 1, "atoms": [{"atom": "N263", "bonds_angstrom": {"Al177": 1.852, "Ga104": 1.894, "In103": 2.109}, "bond_angles_degrees": [115.5, 119.9, 124.6], "iao_charge": -0.81}, {"atom": "As96", "bonds_angstrom": {"Ga104": 2.444, "Ga88": 2.474, "In83": 2.611}, "bond_angles_degrees": [92.7, 102.8, 104.4], "iao_charge": -0.23, "iao_charge_in_the_clean_stack": -0.18}, {"atom": "In99", "bonds_angstrom": {"O105": 2.092, "O111": 2.143, "O137": 2.304, "O184": 2.394, "As89": 2.6}, "iao_charge": 1.01, "iao_charge_in_the_clean_stack": 0.95}, {"atom": "O116", "bonds_angstrom": {"Al246": 1.744, "Ga104": 1.842}, "bond_angles_degrees": [121.4], "iao_charge": -0.87, "iao_charge_in_the_clean_stack": -0.85}, {"atom": "Al177", "bonds_angstrom": {"O235": 1.77, "O173": 1.781, "O209": 1.841, "N263": 1.852}, "bond_angles_degrees": [87.1, 105.3, 107.3, 111.7, 111.9, 129.7], "iao_charge": 1.28, "iao_charge_in_the_clean_stack": 1.35}, {"atom": "Al130", "bonds_angstrom": {"O139": 1.755, "O229": 1.779, "O167": 1.799, "O182": 1.855}, "bond_angles_degrees": [87.5, 90.5, 100.7, 111.0, 113.4, 145.2], "iao_charge": 1.38, "iao_charge_in_the_clean_stack": 1.35}, {"atom": "O176", "bonds_angstrom": {"Al248": 1.779, "Al252": 1.872, "Al210": 1.932}, "bond_angles_degrees": [93.5, 96.3, 119.3], "iao_charge": -0.9, "iao_charge_in_the_clean_stack": -0.87}, {"atom": "Al207", "bonds_angstrom": {"O162": 1.733, "O184": 1.733, "O141": 1.766, "O136": 1.774}, "bond_angles_degrees": [94.2, 99.1, 104.2, 110.0, 119.8, 130.9], "iao_charge": 1.37, "iao_charge_in_the_clean_stack": 1.33}], "new_bonds_angstrom": {"In99–O137": 2.3, "In103–N263": 2.11, "Ga104–N263": 1.89, "Al177–O209": 1.84, "Al177–N263": 1.85}, "broken_bonds_angstrom": {"As96–In99": 3.22, "O116–Al177": 3.51, "Al130–O176": 2.53, "Al207–O209": 3.07}, "largest_move_of_a_host_atom_angstrom": {"within 5 Å": 1.53}, "hirshfeld_spins": {"N263": 0.5, "As95": 0.22}, "hyperfine_couplings_MHz": [{"atom": "As95", "isotope": "As-75", "isotropic": 100.5, "principal_values": [13.2, 18.3, 270.1]}, {"atom": "Ga104", "isotope": "Ga-69", "isotropic": -145.4, "principal_values": [-153.3, -149.1, -133.7]}, {"atom": "N263", "isotope": "N-14", "isotropic": 27.9, "principal_values": [0.6, 1.6, 81.4]}, {"atom": "As77", "isotope": "As-75", "isotropic": 24.1, "principal_values": [12.8, 14.7, 44.8]}], "localised_orbitals": [{"eV": 0.68, "spin": "down", "filling": 0.0, "share_on_the_near_atoms": 0.78, "largest_shares": {"N263": 0.43, "As95": 0.19}}], "included_correction_for_periodic_images_eV": -0.03}, {"charge": "−1", "net_spin_moment_mu_B": 0, "atoms": [{"atom": "N263", "bonds_angstrom": {"Al177": 1.792, "Ga104": 1.869, "In103": 2.027}, "bond_angles_degrees": [114.9, 121.2, 122.7], "iao_charge": -1.03}, {"atom": "As96", "bonds_angstrom": {"Ga88": 2.465, "Ga104": 2.489, "In83": 2.601}, "bond_angles_degrees": [93.9, 102.7, 103.9], "iao_charge": -0.23, "iao_charge_in_the_clean_stack": -0.18}, {"atom": "In99", "bonds_angstrom": {"O105": 2.092, "O111": 2.155, "O137": 2.381, "O184": 2.403, "As89": 2.602}, "iao_charge": 0.99, "iao_charge_in_the_clean_stack": 0.95}, {"atom": "O116", "bonds_angstrom": {"Al246": 1.737, "Ga104": 1.878, "In97": 2.469}, "bond_angles_degrees": [91.7, 121.0, 142.2], "iao_charge": -0.87, "iao_charge_in_the_clean_stack": -0.85}, {"atom": "Al177", "bonds_angstrom": {"O173": 1.79, "N263": 1.792, "O235": 1.792, "O209": 1.877}, "bond_angles_degrees": [87.0, 105.4, 108.5, 109.8, 115.9, 125.8], "iao_charge": 1.25, "iao_charge_in_the_clean_stack": 1.35}, {"atom": "Al130", "bonds_angstrom": {"O139": 1.758, "O229": 1.781, "O167": 1.798, "O182": 1.861}, "bond_angles_degrees": [87.3, 90.3, 100.1, 110.2, 113.0, 146.9], "iao_charge": 1.38, "iao_charge_in_the_clean_stack": 1.35}, {"atom": "O176", "bonds_angstrom": {"Al248": 1.789, "Al252": 1.865, "Al210": 1.936}, "bond_angles_degrees": [93.1, 96.7, 118.8], "iao_charge": -0.9, "iao_charge_in_the_clean_stack": -0.87}, {"atom": "Al207", "bonds_angstrom": {"O162": 1.73, "O184": 1.732, "O141": 1.771, "O136": 1.778}, "bond_angles_degrees": [94.2, 98.6, 103.4, 110.0, 119.7, 132.2], "iao_charge": 1.37, "iao_charge_in_the_clean_stack": 1.33}], "new_bonds_angstrom": {"In97–O116": 2.47, "In99–O137": 2.38, "In103–N263": 2.03, "Ga104–N263": 1.87, "Al177–O209": 1.88, "Al177–N263": 1.79}, "broken_bonds_angstrom": {"As96–In99": 3.15, "O116–Al177": 3.53, "Al130–O176": 2.51, "Al207–O209": 3.05}, "largest_move_of_a_host_atom_angstrom": {"within 5 Å": 1.54, "beyond": 0.5}, "included_correction_for_periodic_images_eV": 0.01}], "higher_forms_with_the_passivant": {"charge +1": {"HSE06": [{"eV_higher": 0.09, "net_spin_moment_mu_B": 0, "new_bonds_angstrom": {"As96–N263": 1.85, "In97–O162": 2.3, "In101–O167": 2.31, "In103–N263": 2.13, "Ga104–O162": 1.86, "Ga104–N263": 1.89, "Al143–O184": 1.92, "O149–Al177": 1.79}, "broken_bonds_angstrom": {"As96–Ga104": 3.1, "In99–O184": 3.09, "Al130–O167": 2.78, "Al143–O162": 3.71, "O149–Al241": 3.06, "O162–Al207": 3.85, "O167–Al210": 2.36, "O176–Al252": 3.07}}], "r²SCAN": [{"net_spin_moment_mu_B": 0, "new_bonds_angstrom": {"In99–O137": 2.28, "In103–N263": 2.09, "Ga104–N263": 1.85, "Al177–O209": 1.84, "Al177–N263": 1.84}, "broken_bonds_angstrom": {"As95–Ga104": 2.83, "As96–In99": 3.24, "O116–Al177": 3.48, "Al130–O176": 2.47, "Al207–O209": 3.06}}, {"eV_higher": 0.92, "net_spin_moment_mu_B": 0, "new_bonds_angstrom": {"As95–N263": 2.05, "In99–O137": 2.19, "In103–N263": 2.17, "Ga104–N263": 1.92, "Al143–O184": 1.81, "Al177–N263": 1.93}, "broken_bonds_angstrom": {"Ga86–As95": 2.85, "As96–In99": 3.58, "In99–O184": 3.25, "O112–Al143": 2.96}}]}, "charge 0": {"r²SCAN": [{"eV_higher": 0.41, "net_spin_moment_mu_B": 1, "new_bonds_angstrom": {"In103–N263": 2.05, "Ga104–N263": 1.88, "Al177–N263": 1.87}}, {"net_spin_moment_mu_B": 1, "new_bonds_angstrom": {"As96–N263": 1.85, "In101–O167": 2.31, "In103–N263": 2.29, "Ga104–N263": 1.84, "Al143–O184": 2.02, "O149–Al177": 1.78, "O209–Al233": 2.06}, "broken_bonds_angstrom": {"As96–Ga104": 3.23, "In99–O184": 2.91, "Al130–O167": 2.76, "O149–Al241": 3.02, "O167–Al210": 2.31, "O176–Al252": 2.98}}]}, "charge −1": {"r²SCAN": [{"eV_higher": 0.25, "net_spin_moment_mu_B": 0, "new_bonds_angstrom": {"In103–N263": 1.99, "Ga104–N263": 1.83, "Al177–N263": 1.8}}]}}, "run_times": ["r²SCAN relaxation in our DFT code, 45 runs (261 to 262 atoms): 165 to 4,405 s each on 16 vCPUs (AMD EPYC, Intel Xeon, Intel Xeon 6975P-C, Intel Xeon Platinum 8259CL).", "search of the defect's forms with the learned potential PET-MAD, 4 runs (261 to 262 atoms): 224 to 593 s each on 16 vCPUs (AMD EPYC, Intel Xeon).", "r²SCAN single point with a search for lower states in our DFT code, 8 runs (261 to 262 atoms): 114 to 734 s each on 32 vCPUs (AMD EPYC, Intel Xeon).", "r²SCAN rough single points on the proposed forms in our DFT code, 7 runs (261 to 262 atoms): 162 to 366 s each on 16 vCPUs (AMD EPYC, AMD EPYC 9755, Intel Xeon, Intel Xeon 6975P-C).", "relaxations with a learned potential, and not DFT, 14 runs (261 to 262 atoms): 5 to 18 s each on one shared H100.", "HSE06 relaxation in our DFT code, 12 runs (261 to 262 atoms): 298 to 1,384 s each on 32 vCPUs (AMD EPYC, AMD EPYC 9755, Intel Xeon).", "HSE06 single point with a search for lower states in our DFT code (262 atoms): 55 s on one H200.", "HSE06 single point with a search for lower states in our DFT code, 8 runs (261 to 262 atoms): 54 to 107 s each on one H100.", "HISS single point with a search for lower states in our DFT code, 9 runs (261 to 262 atoms): 68 to 122 s each on one H100.", "TASK single point with a search for lower states in our DFT code, 9 runs (261 to 262 atoms): 143 to 269 s each on 32 vCPUs (AMD EPYC, Intel Xeon)."]}